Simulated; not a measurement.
{"formula": "C6H4N3Cl", "space_group": "P-1", "property": "band gap", "method": {"name": "HSE06, without phonons or spin–orbit coupling, but for the values that name the coupling", "program": "dft", "known_error": ""}, "notes": ["Coordinates of k are in the reciprocal axes of the conventional cell."], "values": {"band_gap_eV": 3.71, "gap_type": "direct", "valence_top_at": "zone-boundary point k = (0.5, 0.5, 0.5)", "conduction_bottom_at": "zone-boundary point k = (0.5, 0.5, 0.5)", "least_direct_gap_eV": 3.71, "band_gap_with_spin_orbit_eV": 3.71}, "structure": {"cell": {"a": 6.315, "b": 6.939, "c": 7.907, "alpha": 63.94, "beta": 71.03, "gamma": 70.49}, "sites": [["C", "2i", 0.0924, 0.2063, 0.2582], ["C", "2i", 0.0934, 0.7073, 0.2718], ["C", "2i", 0.1149, 0.2597, 0.7712], ["C", "2i", 0.1718, 0.7249, 0.9813], ["C", "2i", 0.2012, 0.2138, 0.0763], ["C", "2i", 0.2666, 0.7285, 0.7934], ["H", "2i", 0.1218, 0.6943, 0.4046], ["H", "2i", 0.1933, 0.1754, 0.3589], ["H", "2i", 0.3842, 0.2001, 0.0176], ["H", "2i", 0.452, 0.6976, 0.745], ["N", "2i", 0.0663, 0.2471, 0.9569], ["N", "2i", 0.1396, 0.7638, 0.6754], ["N", "2i", 0.2686, 0.6981, 0.119], ["Cl", "2i", 0.3881, 0.2349, 0.6408]], "relaxed_in": "r²SCAN+rVV10", "starting_structure": "a measured one from the Crystallography Open Database"}, "ground_state": {"method": "r²SCAN+rVV10", "program": "dft", "energy_above_hull_meV_per_atom": 349, "band_gap_eV": 2.98, "magnetic_order": "none"}, "notes_on_the_results": {"notes": ["The conduction bands are as low at a point near k = (0.55, 0.43, 0.29), to within 0.01 eV.", "Spin–orbit coupling doesn't change the gap in r²SCAN on this structure, and so is taken not to change HSE06's.", "The remaining notes are on the crystal's structure and ground state.", "Another structure of this formula, in space group P2_1/c, made of separate C₆H₄N₃Cl molecules whose atoms are bonded differently, lies 42 meV per atom below the crystal."]}, "run_times": {"this_property": ["HSE06 single point with band energies (28 atoms, 36 k-points, bands at 7 k-points): 23 s on 16 vCPUs (AMD EPYC).", "r²SCAN single point (28 atoms, 36 k-points): 11 s on 4 vCPUs (AMD EPYC).", "r²SCAN single point (28 atoms, 144 k-points): 11 s on 16 vCPUs (AMD EPYC).", "r²SCAN single point with band energies, 3 runs (28 atoms, 36 k-points): from 7 s (bands at 156 k-points) to 8 s (bands at 15 k-points) on 16 vCPUs (AMD EPYC), summing to 23 s.", "r²SCAN+SOC single point with band energies (28 atoms, 36 k-points, with a search for the band edges over many further k-points): 14 s on 16 vCPUs (AMD EPYC).", "Together these used 20 vCPU-minutes.", "Of these, the runs added for a study of the band edges with spin–orbit coupling (methods run: r²SCAN, r²SCAN+SOC) used 14 vCPU-minutes.", "A calculation may also rest on runs that weren't added for it."]}}